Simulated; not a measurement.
{"formula": "PdF4", "space_group": "Fdd2", "property": "point defect", "of": {"defect": "interstitial Li"}, "method": {"name": "HSE06 supercell at one k-point, with the atoms held where r²SCAN left them after a search in PBEsol, and corrected for its size", "program": "VASP 6.6.1, with our DFT code for the band gap and the permittivities, and pydefect 0.10.1 for the correction"}, "notes": ["Charges from +1 to −3 were calculated, in a supercell of 80 atoms whose images lie 10.8 Å apart. There, at one mean-value k-point, away from Γ, VASP relaxed 16 defect structures with PBEsol, and then, with r²SCAN, the best at each charge that the defect held. A relaxation stops, often at its first step in the second functional, once it is predicted to gain under 4 meV more in the first or 8 meV in the second, and that gain is counted. One that runs out of steps may have up to 50 meV left. The size correction (after Kumagai and Oba) uses a static permittivity of 3.6 to 5.6 by axis.", "Only its likeliest places were calculated, so a lower one may have been missed. Only the nearest neighbours are listed, so longer bonds may be left out.", "In such a compound of Pd, HSE06's gap may be too wide as well as too narrow, and the levels' depths err with it.", "The remaining notes are on the crystal's structure and ground state.", "In our tests on compounds of Rh, Ir, Pd, Pt or Au with oxygen or a halogen, the gap in r²SCAN was typically 30 to 50% narrower than HSE06's, which may itself be too wide."], "caution": "Some of these results are doubtful; see the notes after them.", "values": {"host_band_gap_eV": 2.98, "stable_charges": [1, 0], "further_charges_may_be_stable": true, "transition_levels": [{"charges": "+1/0", "above_valence_band_eV": 1.84, "below_conduction_band_eV": 1.14}]}, "structure": {"cell": {"a": 9.16, "b": 9.426, "c": 5.794}, "sites": [["Pd", "8a", 0, 0, 0], ["F", "16b", 0.1132, 0.0895, 0.7807], ["F", "16b", 0.1144, 0.0915, 0.2589]], "relaxed_in": "r²SCAN", "starting_structure": "a measured one from the Crystallography Open Database"}, "ground_state": {"method": "r²SCAN", "program": "our DFT code", "energy_above_hull_meV_per_atom": 0, "magnetic_order": "none"}, "notes_on_the_results": {"notes": ["VASP then ran HSE06 on two of the defect's structures and on the perfect cell, with the atoms held. Those are the states that were stable in r²SCAN or might become so, and the hybrid hasn't tested any other charge. The valence-band top is the perfect cell's highest level, moved by r²SCAN's step from its k-point to the true top, and the gap of 3.0 eV is HSE06's by our DFT code.", "As the Fermi level rises through the gap, the defect's charge goes from +1 to 0. (+1/0) lies 1.84 eV above the valence-band top and 1.14 eV below the conduction-band bottom. No negative state was found to be stable in the gap (but no starting structure put a second electron into the first one's distortion).", "Counting from the valence-band top, the study from r²SCAN's energies, in the same gap, has (+1/0) at 1.70 eV. That study's energy at a charge of 0 isn't plain r²SCAN's, whose self-interaction tends to spread a carrier. The trapped electron's energy is taken from its orbital, as calculated in the same structure without that carrier. Not all of that study's levels are settled.", "At a charge of +1, it has 6 F at 1.95 to 2.10 Å. At a charge of 0, with one unpaired electron and 66% of the atoms' spin on one Pd, it has 6 F at 1.90 to 2.13 Å.", "At a charge of 0, HSE06 leaves a force of 1.2 eV/Å, net of any in the perfect cell, on an atom, so that state might gain up to some tenths of an eV by relaxing. With self-interaction taken out, the study in r²SCAN traps an electron 1.28 eV from the conduction-band bottom, at a charge of 0. Methods can differ by half an eV or more on such a carrier, even on one structure."], "on_the_method": {"known_error": "This sort of defect wasn't checked systematically, but donors' levels deeper than 0.1 eV were 0.3 eV from measured ones on average, and anion vacancies' 0.5 eV."}}, "run_times": {"this_property": ["Our DFT code, r²SCAN single point (10 atoms, 72 k-points): 7 s on 4 vCPUs (AMD EPYC).", "Our DFT code, HSE06 single point with band energies (10 atoms, 5×5×5 k-mesh, bands at 3 k-points): 62 s on 16 vCPUs (AMD EPYC).", "Our DFT code, r²SCAN single point with band energies (10 atoms, 189 k-points, bands at 4 k-points): 12 s on 4 vCPUs (AMD EPYC).", "Our DFT code, r²SCAN DFPT Γ-point phonons, permittivity and Born charges with their ground state (10 atoms, 6×6×6 k-mesh, further k-points of its own for the field's response): 29 s on 16 vCPUs (AMD EPYC).", "pydefect, finite-size charge corrections, 22 runs: 2 to 3 s each on 4 vCPUs (AMD EPYC), summing to 53 s.", "Its runs, timed or not, include those on the perfect crystal, and the semilocal search for the defect's structures."]}}